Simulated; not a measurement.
{"formula": "La2MgO4", "space_group": "I4/mmm", "property": "elastic stiffness", "method": {"name": "r²SCAN, from the stresses under strains of about 1% with the atoms relaxed, at 0 K", "program": "dft", "known_error": "In our tests of r²SCAN on semiconductors and insulators without moments, the bulk modulus was typically 6% from the measured one (167 crystals), and the shear modulus 4%, mostly too high (57)."}, "notes": ["The constants are the independent ones, in Voigt's notation, with x along a and y in the plane of a and b.", "The first three moduli are a polycrystal's, as Hill's means of Reuss's and Voigt's bounds, and they give the sound speeds and the Debye temperature. The hydrostatic bulk modulus is a single crystal's, in the limit of zero pressure. The minimum conductivity is Cahill's estimate of what vibrations alone would carry in the same solid fully disordered, at high temperature, and isn't the crystal's.", "An elastically stable crystal can still have unstable vibrations.", "The remaining notes are on the crystal's structure and ground state.", "The gap in r²SCAN is typically 20 to 30% too narrow, by our tests."], "caution": "The crystal's structure or ground state is in some doubt; see the notes after the results.", "values": {"bulk_modulus_GPa": 149, "shear_modulus_GPa": 86.6, "young_modulus_GPa": 218, "poisson_ratio": 0.26, "elastically_stable": true, "elastic_constants_GPa": {"C11": 270, "C12": 54.6, "C13": 103, "C33": 286, "C44": 84.5, "C66": 78.5}, "density_g_per_cm3": 6.4, "hydrostatic_bulk_modulus_GPa": 148, "bulk_modulus_bounds_GPa": [148, 150], "shear_modulus_bounds_GPa": [85.9, 87.2], "universal_anisotropy_index": 0.09, "bulk_over_shear_modulus": 1.72, "young_moduli_along_x_y_z_GPa": [232, 232, 221], "linear_compressibilities_along_x_y_z_per_TPa": [2.55, 2.55, 1.66], "longitudinal_sound_speed_km_per_s": 6.42, "transverse_sound_speed_km_per_s": 3.68, "mean_sound_speed_km_per_s": 4.09, "debye_temperature_K": 510, "minimum_lattice_thermal_conductivity_W_per_m_K": 1.3}, "structure": {"cell": {"a": 3.892, "c": 12.539}, "sites": [["La", "4e", 0, 0, 0.363], ["Mg", "2a", 0, 0, 0], ["O", "4c", 0, 0.5, 0], ["O", "4e", 0, 0, 0.1773]], "relaxed_in": "r²SCAN", "starting_structure": "a calculated one from the Alexandria database"}, "ground_state": {"method": "r²SCAN", "program": "dft", "energy_above_hull_meV_per_atom": 42, "magnetic_order": "none"}, "notes_on_the_results": {"notes": ["The remaining notes are on the crystal's structure and ground state.", "Another structure of this formula, one from the Materials Project in space group Cmce, lies 7 meV per atom below the crystal."]}, "run_times": {"this_property": ["r²SCAN relaxation in a fixed cell for the elastic constants, 2 runs (7 atoms, 243 k-points, 5 steps): 7 to 10 s each on 16 vCPUs (AMD EPYC).", "r²SCAN relaxation in a fixed cell for the elastic constants, 2 runs (7 atoms, 243 k-points): 13 s (3 steps) and 14 s (4 steps) on 4 vCPUs (AMD EPYC).", "Together these used 6.3 vCPU-minutes."]}}